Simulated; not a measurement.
{"formula": "La2NiRh4Sb3", "space_group": "P-4m2", "property": "plasma frequency and Fermi velocity", "method": {"name": "r²SCAN", "program": "The DFT code and BoltzTraP2 26.3.1", "known_error": "In our tests on 28 metals, its plasma frequencies missed the measured ones by 13% in the median and were mostly too high, most of all in the magnets Fe and FeSn, at 1.7 and 2.6 times the measured."}, "notes": ["BoltzTraP2 interpolated the bands from 105 irreducible k-points. The sums over the Fermi surface are at 300 K, without spin–orbit coupling. The plasma frequency is Drude's, unscreened. All electrons are taken to have one mean free path λ, which isn't calculated. Correlations that make electrons heavier are left out.", "These are the figures of the magnetic order that is given, and can change much with that order.", "The remaining notes are on the crystal's structure and ground state.", "r²SCAN can give a metal moments that are too large, or that the real one lacks, and can choose the wrong order."], "caution": "The crystal's structure or ground state is in some doubt; see the notes after the results.", "structure": {"cell": {"a": 4.398, "c": 10.65}, "sites": [["La", "2g", 0, 0.5, 0.2376], ["Ni", "1a", 0, 0, 0], ["Rh", "1c", 0.5, 0.5, 0.5], ["Rh", "1d", 0, 0, 0.5], ["Rh", "2g", 0, 0.5, 0.8775], ["Sb", "1b", 0.5, 0.5, 0], ["Sb", "2g", 0, 0.5, 0.6364]], "relaxed_in": "r²SCAN", "starting_structure": "a calculated one from the Alexandria database"}, "values": {"plasma_frequency_eV": 2.52, "rms_fermi_velocity_1e5_m_per_s": 2.83, "resistivity_times_mean_free_path_1e-16_ohm_m2": 24.8, "lowest_plasma_frequency_eV": 1.73, "highest_plasma_frequency_eV": 2.84, "resistivity_times_mean_free_path_along_best_axis_1e-16_ohm_m2": 20.1, "resistivity_times_mean_free_path_along_worst_axis_1e-16_ohm_m2": 46.3, "spin_polarisation_of_current_percent": 26}, "ground_state": {"method": "r²SCAN", "program": "dft", "energy_above_hull_meV_per_atom": 12, "magnetic_order": "ferromagnetic", "kind_of_order_is_decided_in_this_method": false}, "notes_on_the_results": {"notes": ["The plasma frequency is 2.84 eV in the ab plane and 1.73 along c, with a root mean square of 2.52.", "The resistivity times λ is 20.1 × 10⁻¹⁶ Ω m² in the ab plane and 46.3 along c, with a harmonic mean of 24.8.", "The mean plasma frequency is 2.00 eV for the majority spin and 1.54 eV for the minority spin, which add in squares. In these sums the two spins have 0.20 and 0.43 states per eV and atom, with root-mean-square velocities of 4.00 and 2.08 × 10⁵ m/s. With one relaxation time, the current's spin polarisation is 26%, in favour of the majority spin.", "The remaining notes are on the crystal's structure and ground state.", "The magnetic order is undecided, since the lowest states are too close to rank with confidence."]}, "run_times": {"this_property": ["r²SCAN single point with band energies, 3 runs (10 atoms, 512 k-points, spin-polarised): from 34 s (bands at 50 k-points) to 2.4 min (bands at 320 k-points) on 16 vCPUs, summing to 3.8 min.", "BoltzTraP2, band interpolation and Boltzmann transport, 2 runs (10 atoms, 17 bands): 4 s (50 irreducible k-points) and 5 s (105 irreducible k-points) on 4 vCPUs (AMD EPYC).", "Together these used 62 vCPU-minutes."]}}